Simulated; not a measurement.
{"formula": "Ba2SrPoO6", "space_group": "R-3", "property": "electric field gradients and quadrupole couplings", "method": {"name": "r²SCAN", "program": "dft", "known_error": "In our tests on 74 crystals, 83 quadrupole couplings of various elements lay typically 10% from the measured ones, and within 25% four times in five, though small ones can be far off."}, "notes": ["The gradients are for atoms at rest. Vzz is the tensor's principal value of largest size. A coupling is the size of eQVzz/h, for the isotope's tabulated quadrupole moment Q (Stone, IAEA, INDC(NDS)-0833, 2021).", "Spin–orbit coupling is left out, which can move the gradients at and beside Po. In our tests it moved some heavy elements' by next to nothing, and Bi's in Bi₂Se₃ by over half.", "We haven't compared a gradient at Po with measurement, so the known error doesn't cover it.", "The remaining notes are on the crystal's structure and ground state.", "Nearly all the compounds of Po from which the hull is built are copies of like elements' compounds, so a missing competing phase is likelier than usual."], "caution": "The crystal's structure or ground state is in some doubt; see the notes after the results.", "structure": {"cell": {"a": 6.255, "c": 14.948}, "sites": [["Ba", "6c", 0, 0, 0.2532], ["Sr", "3a", 0, 0, 0], ["Po", "3b", 0, 0, 0.5], ["O", "18f", 0.0342, 0.4507, 0.2455]], "relaxed_in": "r²SCAN", "starting_structure": "a guess, made by putting other elements into another crystal's structure, with its cell estimated from like compounds, by learned potentials and a fit to DFT's volumes"}, "values": {"sites": {"Ba": {"Vzz_1e21_V_per_m2": 6.45, "asymmetry": 0.0, "isotope": "137Ba", "quadrupole_coupling_size_MHz": 36.8, "highest_NQR_line_MHz": 18.4}, "Sr": {"Vzz_1e21_V_per_m2": 2.82, "asymmetry": 0.0, "isotope": "87Sr", "quadrupole_coupling_size_MHz": 20.8, "highest_NQR_line_MHz": 3.47}, "Po": {"Vzz_1e21_V_per_m2": 0.089, "asymmetry": 0.0}, "O": {"Vzz_1e21_V_per_m2": 10.5, "asymmetry": 0.13, "Vzz_axis": "towards a neighbouring Po", "isotope": "17O", "quadrupole_coupling_size_MHz": 6.47, "highest_NQR_line_MHz": 1.94}}}, "ground_state": {"method": "r²SCAN", "program": "dft", "energy_above_hull_meV_per_atom": 0, "magnetic_order": "none"}, "notes_on_the_results": {"notes": ["Among the atoms of O, Vzz lies along 3 different directions.", "By Löwdin's projections, O's p orbital along the axis of Vzz holds 1.47 electrons, and the two across it 1.77 each on average. These counts move charge from anions to cations, so they compare only between sites with like neighbours, and to about 0.03 electron. In our tests such counts followed large changes of a gradient, but not always those of about 10%.", "The remaining notes are on the crystal's structure and ground state.", "Spin–orbit coupling narrows the gap in r²SCAN little, if at all. In our tests on such compounds of Pb, Bi or Po, that gap was typically 20 to 30% narrower than HSE06's, which may itself be too wide."]}, "run_times": {"this_property": ["r²SCAN single point with electric field gradients (10 atoms, 6×6×6 k-mesh): 16 s on 4 vCPUs (Intel Xeon).", "r²SCAN single point (10 atoms, 6×6×6 k-mesh): 22 s on 4 vCPUs (Intel Xeon).", "Together these used 2.5 vCPU-minutes."]}}